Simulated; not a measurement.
{"formula": "Sc2Mo2Ge2C", "space_group": "C2/m", "property": "orbital make-up of the electronic states", "method": {"name": "r²SCAN, with Löwdin's projections of the states", "program": "our DFT code", "known_error": "In our tests on 61 crystals, our DFT code and VASP agreed within 0.05 eV on a centre and 1 point on a share nine times in ten, but another choice of orbitals often changes a share by 10 to 60% of itself, and typically moves a centre by 0.1 eV, or by 0.3 for an early metal's d and 0.7 for a metal's p."}, "notes": ["Our DFT code projects the states on free atoms' orbitals, made orthogonal by Löwdin's method, and our own script averages over energy, so counts and shares are approximate.", "A shell's centre is the mean energy of the middle 80% of its filled states, over all its element's atoms, and its marks are the means around their 10% and 90% points. Its count includes its share of the bonds, so a formally empty shell has one too.", "Energies are from the Fermi level, and states are counted down to −17 eV. A shell may have gaps between its marks, so its centre is a mean and needn't be a level. Weight in a distant band can pull a mark far out, and the centre too.", "Densities of states are of both spins, and are converged to about 5%, except beside narrow peaks and in dips. Those at the Fermi level are averaged over about 0.1 eV, so beside a steep edge they take in its tail.", "The rest of the states lies in shells that aren't named, such as most elements' outer s, or in no orbital, as between the atoms. Most metals' empty p shells aren't projected on, so their neighbours' counts and shares take in part of that weight.", "The d shell of Sc is wide enough to take in part of the neighbours' states, so its weight in the filled states and at the Fermi level can be too high."], "values": {"filled_shells": {"Sc 3d": {"electrons_per_atom": 1.8, "centre_eV": -2.32, "lower_mark_eV": null, "upper_mark_eV": -0.5}, "Mo 4d": {"electrons_per_atom": 5.3, "centre_eV": -2.88, "lower_mark_eV": -6.0, "upper_mark_eV": -0.8}, "Ge 4s": {"electrons_per_atom": 1.3, "centre_eV": -9.38, "lower_mark_eV": -10.9, "upper_mark_eV": -5.5}, "Ge 4p": {"electrons_per_atom": 3.0, "centre_eV": -3.38, "lower_mark_eV": -6.1, "upper_mark_eV": -1.3}, "C 2p": {"electrons_per_atom": 3.3, "centre_eV": -3.85, "lower_mark_eV": -5.1, "upper_mark_eV": -1.7}}, "states_at_the_fermi_level_per_eV_per_atom": 0.23, "mean_states_per_eV_per_atom_in_ranges_from_the_fermi_level": {"−1.5 to 0 eV": 0.49, "−0.3 to 0 eV": 0.29, "0 to 0.3 eV": 0.25, "0 to 1.5 eV": 0.59}, "shares_at_the_fermi_level_percent": {"Mo 4d": 50, "Sc 3d": 32, "Ge 4p": 9, "C 2p": 3, "Ge 4s": 1, "the rest": 5}, "states_at_the_fermi_level_per_eV_per_atom_of_its_element": {"Sc 3d": 0.25, "Mo 4d": 0.4, "Ge 4s": 0.011, "Ge 4p": 0.072, "C 2p": 0.049}}, "structure": {"cell": {"a": 11.059, "b": 3.611, "c": 6.908, "beta": 123.3}, "sites": [["Sc", "4i", 0.437, 0, 0.7246], ["Mo", "4i", 0.2024, 0, 0.0833], ["Ge", "4i", 0.1353, 0, 0.6419], ["C", "2a", 0, 0, 0]], "relaxed_in": "r²SCAN", "starting_structure": "a calculated one from the Alexandria database"}, "ground_state": {"method": "r²SCAN", "program": "our DFT code", "energy_above_hull_meV_per_atom": 63, "magnetic_order": "none"}, "notes_on_the_results": {"notes": ["Part of Sc 3d lies far down, among the s bands, which pull its lower mark down to −7.0 eV, so that isn't given as a value.", "Within 1.5 eV of the Fermi level the density of states, per eV and atom and averaged over about 0.1 eV, is highest (1.02) at +1.20 eV. Within 1.5 eV of the Fermi level it is lowest (0.22) at +0.05 eV."]}, "run_times": {"this_property": ["Our DFT code, r²SCAN single point with density of states (7 atoms, 11×11×11 k-mesh, 21×21×21 k-mesh for the density of states): 43 s on 16 vCPUs (AMD EPYC)."]}}